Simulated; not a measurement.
{"formula": "LuBiO3", "space_group": "C2/c", "property": "point defect", "of": {"defect": "F on O's site", "site": ["O", "8f", 0.1489, 0.0356, 0.8274]}, "method": {"name": "HSE06 supercell at one k-point, with the atoms held where r²SCAN left them after a search in PBEsol, and corrected for its size", "program": "VASP 6.6.1, with our DFT code for the band gap and the permittivities, and pydefect 0.10.1 for the correction"}, "notes": ["Only the nearest neighbours are listed, so longer bonds may be left out.", "In such a compound of Bi, HSE06's gap may be too wide as well as too narrow, and the levels' depths err with it.", "The remaining notes are on the crystal's structure and ground state.", "With spin–orbit coupling a gap in r²SCAN is usually too narrow, so it needn't be nearer the real one than the gap without."], "caution": "Some of these results are doubtful; see the notes after them.", "structure": {"cell": {"a": 10.25, "b": 6.096, "c": 10.459, "beta": 108.45}, "sites": [["Lu", "4c", 0.25, 0.25, 0], ["Lu", "4e", 0, 0.2497, 0.25], ["Bi", "8f", 0.1362, 0.1689, 0.6347], ["O", "8f", 0.0774, 0.1713, 0.0792], ["O", "8f", 0.1489, 0.0356, 0.8274], ["O", "8f", 0.1673, 0.4593, 0.368]], "relaxed_in": "r²SCAN", "starting_structure": "a calculated one from the Alexandria database"}, "values": {"host_band_gap_eV": 4.1, "stable_charges": null, "transition_levels": [{"charges": "+1/-1", "above_valence_band_eV": null, "below_conduction_band_eV": null}]}, "ground_state": {"method": "r²SCAN", "program": "our DFT code", "energy_above_hull_meV_per_atom": 31, "magnetic_order": "none"}, "notes_on_the_results": {"notes": ["Charges from +1 to −1 were calculated, in a supercell of 60 atoms whose images lie 10.3 Å apart. There, at one mean-value k-point, away from Γ, VASP relaxed 14 defect structures with PBEsol, and then, with r²SCAN, the best at each charge that the defect held. A relaxation stops, often at its first step in the second functional, once it is predicted to gain under 4 meV more in the first or 8 meV in the second, and that gain is counted. One that runs out of steps may have up to 50 meV left. The size correction (after Kumagai and Oba) uses a static permittivity of 14 to 41 by axis. Of three sites it is on the one that is lowest at a charge of +1, by 0.08 and 0.17 eV in PBEsol. Its other charges were started only there, and on another site its levels may differ. Of the six sites that O has, only three were calculated.", "VASP then ran HSE06 on four of the defect's structures and on the perfect cell, with the atoms held. Those are the states that were stable in r²SCAN or might become so, and the hybrid hasn't tested any other charge. The valence-band top is the perfect cell's highest level, moved by r²SCAN's step from its k-point to the true top, and the gap of 4.1 eV is HSE06's by our DFT code. These values leave out spin–orbit coupling, which narrows the ground state's gap by 0.31 eV.", "The study in r²SCAN has these doubts. At a charge of −1, but for the move of the conduction-band bottom to HSE06's, electrons are bound hardly more deeply than in the perfect crystal, if at all, and may lie on the host. So that charge isn't counted. Whether a charge more negative than +1 is stable isn't known, since that turns on an energy that this method can't give. The hybrid ran only on its structures, so a level beside a charge of −1 isn't settled here either.", "As the Fermi level rises through the gap, the defect's charge seems to go from +1 to −1. (+1/−1) isn't settled: at a charge of 0, the study in r²SCAN, with self-interaction taken out, traps its electron, and the hybrid binds it less than that study does, and by under 0.6 eV if at all, on a structure from that study. Whatever that state's energy, the charges +1 and −1 cross 3.46 eV above the valence-band top and 0.64 eV below the conduction-band bottom, so the donor level is at least that deep. The charge of −1 may not be stable at all, since the state at a charge of 0 may lie lower.", "Counting from the valence-band top, the study from r²SCAN's energies, in the same gap, has (+1/−1) at 3.35 eV. Not all of that study's levels are settled.", "At a charge of +1, it has 2 Lu at 2.25 to 2.34 Å and 1 Bi at 2.72 Å, where O had 1 Bi at 2.14 Å and 2 Lu at 2.20 to 2.29 Å. At a charge of −1, it has 2 Lu at 2.25 to 2.40 Å, where O had 1 Bi at 2.14 Å and 2 Lu at 2.20 to 2.29 Å (of which 1 Bi is now 2.83 Å away), and one O atom has moved 1.2 Å off its site.", "These further numbers aren't settled. A state at a charge of 0 isn't counted, since a carrier is bound less than in r²SCAN with its self-interaction taken out. If it is counted, then by HSE06's own states, at +1, 0 and −1, the metastable (+1/0) lies 0.22 eV below the conduction-band bottom.", "The remaining notes are on the crystal's structure and ground state.", "The crystal's relaxation began in space group Cc with 20 atoms in the primitive cell, and ended within 0.03 Å of the higher symmetry of space group C2/c.", "Without spin–orbit coupling, a wide gap in r²SCAN of an oxide of Bi is typically within about 10% of the measured edge of absorption."], "on_the_method": {"known_error": "Twenty donors' levels were 0.13 eV from measured ones on average, but the eight deeper than 0.1 eV were 0.3 off and the worst 1.2."}}, "run_times": {"this_property": ["Our DFT code, r²SCAN single point (20 atoms, 32 k-points): 19 s on 4 vCPUs (Intel Xeon).", "Our DFT code, r²SCAN single point (20 atoms, 120 k-points): 14 s on 16 vCPUs (AMD EPYC).", "Our DFT code, HSE06 single point with band energies (20 atoms, 18 k-points, bands at 4 k-points): 99 s on 16 vCPUs (AMD EPYC).", "Our DFT code, r²SCAN single point with band energies (20 atoms, 64 k-points, bands at 4 k-points): 33 s on 4 vCPUs (Intel Xeon).", "Our DFT code, r²SCAN DFPT Γ-point phonons, permittivity and Born charges with their ground state (20 atoms, 32 k-points, further k-points of its own for the field's response): 71 s on 16 vCPUs (AMD EPYC).", "Our DFT code, r²SCAN DFPT Γ-point phonons with their ground state (20 atoms, 108 k-points): 2.6 min on 16 vCPUs (AMD EPYC).", "pydefect, finite-size charge corrections, 23 runs: 2 to 4 s each on 4 vCPUs, summing to 54 s.", "Its runs, timed or not, include those on the perfect crystal, and the semilocal search for the defect's structures."]}}